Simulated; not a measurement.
{"formula": "CuAlO2", "space_group": "R-3m", "property": "relaxed structure and ground state", "method": {"name": "HSEsol", "program": "dft", "in_general": "The crystal is relaxed with density functional theory in a plane-wave PAW code, using HSEsol, a hybrid of PBEsol with a quarter of exact exchange at short range, with spin. DFT starts from a learned potential's guess (PET-MAD or PET-OMat) where that lies near the starting structure, and from the starting structure too where the guess goes far. A few collinear magnetic orders are tried wherever a moment survives, and the relaxation keeps the starting symmetry unless such an order lowers it. All this is at 0 K, for perfectly ordered crystals, without zero-point energy, spin–orbit coupling, a Hubbard U or long-range dispersion forces. Here r²SCAN relaxes each crystal first and searches its magnetic orders. HSEsol then relaxes it again on a coarser k-mesh, and its energy is corrected to the usual mesh by the change that r²SCAN shows between the two. In HSE06, where we tested it, that leaves an error of about 2 meV per atom in an insulator, and up to 20 in a metal. Where both functionals give a crystal no moments and a gap of over 0.15 eV, and r²SCAN shows that the coarser mesh displaces its structure, that is corrected in the same way.", "caveats": ["HSEsol keeps HSE06's screening length, which HSE06's authors chose partly by its agreement with 13 solids' measured band gaps, and this crystal may have been among them."]}, "values": {"volume_Å3_per_atom": 9.73, "density_g_per_cm3": 5.23, "formation_energy_eV_per_atom": -2.266, "band_gap_eV": 3.59, "least_direct_gap_eV": 3.91, "magnetic_order": "none"}, "structure": {"cell": {"a": 2.834, "c": 16.792}, "sites": [["Cu", "3a", 0, 0, 0], ["Al", "3b", 0, 0, 0.5], ["O", "6c", 0, 0, 0.1096]], "relaxed_in": "HSEsol", "starting_structure": "a calculated one from the Materials Project", "before_relaxation": {"space_group": "R-3m", "cell": {"a": 2.842, "c": 16.943}, "sites": [["Cu", "3a", 0, 0, 0], ["Al", "3b", 0, 0, 0.5], ["O", "6c", 0, 0, 0.1099]]}}, "notes_on_the_results": {"notes": ["Relaxed CuAlO₂: space group R-3m, 4 atoms in the primitive cell, 9.73 Å³ per atom, 5.23 g/cm³", "Neighbours: Cu has 2 O at 1.84 Å (180° apart) and 6 Cu at 2.83 Å. Al has 6 O at 1.90 Å [AlO₆ octahedron, angles 83 to 97°]. O has 1 Cu at 1.84 Å and 3 Al at 1.90 Å. The shortest Al–Al distance is 2.83 Å and Cu–Al 3.24 Å.", "Formation energy: −2.266 eV per atom, from fcc Cu (space group Fm-3m), fcc Al (space group Fm-3m) and O₂ molecules.", "Magnetism: no moments.", "r²SCAN had relaxed the crystal to 9.90 Å³ per atom.", "Band gap (HSEsol): 3.59 eV, indirect, from a point near k = (0.25, 0.38, 1) to Γ. The least direct gap is 3.91 eV, at a point near k = (0.46, 0, 1.01). On this structure r²SCAN's gap is 2.37 eV, from a point near k = (0.2, 0.4, 1) to Γ, and its least direct gap is 2.85 eV. Here k is in the reciprocal axes of the conventional cell."]}, "run_times": {"this_calculation": ["r²SCAN single point, 4 runs (4 atoms): from 3 s (196 k-points) to 7 s (256 k-points, spin-polarised) on 4 vCPUs, summing to 19 s.", "r²SCAN relaxation (4 atoms, 256 k-points, 6 steps): 5 s on 4 vCPUs (Intel Xeon).", "HSEsol relaxation (4 atoms, 196 k-points, 5 steps): 35 s on 16 vCPUs (AMD EPYC).", "r²SCAN single point with band energies, 2 runs (4 atoms, 256 k-points): 3 s (bands at 157 k-points) and 3 s (bands at 50 k-points) on 4 vCPUs (AMD EPYC).", "HSEsol single point with band energies (4 atoms, 256 k-points, bands at 5 k-points): 11 s on 16 vCPUs (AMD EPYC).", "Together these used 14 vCPU-minutes."]}}